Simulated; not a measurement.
{"formula": "Ta3Nb3Ir2", "space_group": "Pmm2", "property": "plasma frequency and Fermi velocity", "method": {"name": "r²SCAN", "program": "The DFT code and BoltzTraP2 26.3.1", "known_error": "In our tests on 28 metals, its plasma frequencies missed the measured ones by 13% in the median and were mostly too high, most of all in the magnets Fe and FeSn, at 1.7 and 2.6 times the measured."}, "notes": ["BoltzTraP2 interpolated the bands from 637 irreducible k-points. The sums over the Fermi surface are at 300 K, without spin–orbit coupling. The plasma frequency is Drude's, unscreened. All electrons are taken to have one mean free path λ, which isn't calculated. Correlations that make electrons heavier are left out."], "values": {"plasma_frequency_eV": 3.97, "rms_fermi_velocity_1e5_m_per_s": 5.07, "resistivity_times_mean_free_path_1e-16_ohm_m2": 16.5, "lowest_plasma_frequency_eV": 3.93, "highest_plasma_frequency_eV": 4.0, "resistivity_times_mean_free_path_along_best_axis_1e-16_ohm_m2": 16.1, "resistivity_times_mean_free_path_along_worst_axis_1e-16_ohm_m2": 16.7}, "structure": {"cell": {"a": 5.119, "b": 5.17, "c": 5.146}, "sites": [["Ta", "1a", 0, 0, 0], ["Ta", "2h", 0.5, 0.2497, 0.2489], ["Nb", "1a", 0, 0, 0.4986], ["Nb", "2f", 0.2503, 0.5, 0.7495], ["Ir", "1b", 0, 0.5, 0.2475], ["Ir", "1c", 0.5, 0, 0.7511]], "relaxed_in": "r²SCAN", "starting_structure": "a calculated one from the Open Quantum Materials Database"}, "ground_state": {"method": "r²SCAN", "program": "dft", "energy_above_hull_meV_per_atom": 0, "magnetic_order": "none"}, "notes_on_the_results": {"notes": ["The plasma frequency is 4.00 eV along a, 3.97 along b and 3.93 along c, with a root mean square of 3.97. On their own k-mesh, these sums have 0.40 states per eV and atom at the Fermi level.", "The resistivity times λ is 16.1 × 10⁻¹⁶ Ω m² along b, 16.7 along c and 16.7 along a, with a harmonic mean of 16.5."]}, "run_times": {"this_property": ["r²SCAN single point with band energies (8 atoms, 320 k-points, bands at 112 k-points): 37 s on 4 vCPUs (AMD EPYC).", "r²SCAN single point with band energies, 4 runs (8 atoms, 320 k-points): from 18 s (bands at 320 k-points) to 27 s (bands at 637 k-points) on 16 vCPUs (AMD EPYC), summing to 85 s.", "BoltzTraP2, band interpolation and Boltzmann transport, 3 runs (8 atoms, 6 bands): from 8 s (250 irreducible k-points) to 11 s (637 irreducible k-points) on 4 vCPUs (AMD EPYC), summing to 28 s.", "Together these used 27 vCPU-minutes."]}}